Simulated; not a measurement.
{"formula": "TlCuAsO4", "space_group": "C2/c", "property": "altermagnetism and spin splitting", "method": {"name": "r²SCAN+U (U = 3 eV on Cu)", "program": "dft", "known_error": "Its classing of a given order agreed with a second analysis for all 137 antiferromagnets in our tests, so it is as sure as the calculated order and structure."}, "notes": ["The values leave out spin–orbit coupling.", "The remaining notes are on the crystal's structure and ground state.", "In our tests on ten oxides and oxychlorides of divalent Cu, the gap in r²SCAN with a U missed measured ones by 0.4 eV on average, and was from 1.0 too narrow to 0.4 too wide.", "r²SCAN+U can choose the wrong magnetic order, or give one to a crystal that really has none.", "Where Cu is beyond divalent, the gap and the moments can be false: r²SCAN with a U gave both to LaCuO₃, whose films are paramagnetic metals (Wang et al., arXiv:2504.07369, 2025)."], "structure": {"cell": {"a": 6.904, "b": 7.129, "c": 18.314, "beta": 92.97}, "sites": [["Tl", "8f", -0.0005, 0.2027, 0.0622], ["Cu", "8f", 0.249, 0.0776, 0.7496], ["As", "8f", 0.0239, 0.3274, 0.8545], ["O", "8f", 0.1064, 0.128, 0.6592], ["O", "8f", 0.1065, 0.4723, 0.1602], ["O", "8f", 0.1315, 0.3331, 0.9376], ["O", "8f", 0.1965, 0.3274, 0.7885]], "relaxed_in": "r²SCAN+U (U = 3 eV on Cu)", "starting_structure": "a calculated one from the Materials Project"}, "values": {"is_altermagnet": false, "largest_spin_moment_within_a_sphere_μB": 0.69, "best_other_order_less_best_altermagnet_meV_per_magnetic_atom": 0.0}, "ground_state": {"method": "r²SCAN+U", "program": "dft", "energy_above_hull_meV_per_atom": 0, "magnetic_order": "antiferromagnetic"}, "notes_on_the_results": {"notes": ["In the calculated order, spins are opposed in all of the Cu–Cu pairs at 3.44 Å and in all at 3.47 Å. The real crystal's pattern can be another.", "It isn't an altermagnet, since an inversion takes one spin's atoms to the other's, which makes the two spins' bands the same at every k-point. Of the orders that were searched, the best altermagnet lies within 0.5 meV per Cu of it, which is too close to rank. The two oppose about the same shares of the near pairs of spins, so a list of orders by those shares may show them as one."]}}